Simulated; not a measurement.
{"formula": "Ag2Rh2TiS6", "space_group": "C2/m", "property": "effective masses", "method": {"name": "r²SCAN without spin–orbit coupling or phonons, as the bare bands' conductivity masses, averaged over each edge's carriers at 300 K", "program": "The DFT code and BoltzTraP2 26.3.1", "known_error": "We have no test on the edges of a gap that may lie between d levels, whose masses depend strongly on the functional."}, "notes": ["A carrier's mass is the harmonic mean over directions.", "The distance to the next band is the least at one k-point, among the states within 0.1 eV of the edge.", "Coordinates of k are in the reciprocal axes of the conventional cell.", "The remaining notes are on the crystal's structure and ground state.", "r²SCAN puts Cu's and Ag's filled d levels too high, so such a compound's gap is typically 0.6 to 1.1 eV too narrow, and can close."], "caution": "Some of these results are doubtful; see the notes after them.", "structure": {"cell": {"a": 6.033, "b": 10.196, "c": 7.535, "beta": 117.27}, "sites": [["Ag", "4g", 0, 0.3223, 0], ["Rh", "4h", 0, 0.3323, 0.5], ["Ti", "2c", 0, 0, 0.5], ["S", "4i", 0.4509, 0, 0.7073], ["S", "8j", 0.0588, 0.1723, 0.2987]], "relaxed_in": "r²SCAN", "starting_structure": "a calculated one from the Alexandria database"}, "values": {"electron_mass_mₑ": 1.0, "electron_masses_by_direction_mₑ": {"along b": 0.55, "at 8° from the normal to the ab plane": 1.4, "at 8° from a": 2.8}, "electron_density_of_states_mass_mₑ": 2.1, "effective_density_of_conduction_states_at_300_K_per_cm3": 7.5e+19, "conduction_bottom_at": "near k = (0, 0.48, 0)", "distance_to_the_next_conduction_band_eV": 0.27, "hole_mass_mₑ": 0.95, "hole_masses_by_direction_mₑ": {"along b": 0.58, "along c": 0.89, "normal to the bc plane": 3.1}, "hole_density_of_states_mass_mₑ": 1.8, "effective_density_of_valence_states_at_300_K_per_cm3": 5.9e+19, "valence_top_at": "near k = (0.23, 0, −0.57)", "distance_to_the_next_valence_band_eV": 0.39}, "ground_state": {"method": "r²SCAN", "program": "dft", "energy_above_hull_meV_per_atom": 64, "magnetic_order": "none"}, "notes_on_the_results": {"notes": ["HSE06 puts the valence top at zone-boundary point k = (0, 0, 0.5), so the holes' masses may differ from these.", "The gap of these bands, 0.56 eV, is well under HSE06's with spin–orbit coupling, 1.15, but HSE06 can overstate the gaps of such compounds, so either may be the nearer."]}, "run_times": {"this_property": ["r²SCAN single point with band energies, 5 runs (11 atoms, 108 k-points): from 8 s (bands at 77 k-points) to 12 s (bands at 320 k-points) on 16 vCPUs (AMD EPYC), summing to 54 s.", "r²SCAN single point with band energies (11 atoms, 108 k-points, bands at 2 k-points): 10 s on 4 vCPUs (AMD EPYC).", "BoltzTraP2, band interpolation and Boltzmann transport (11 atoms, 5 bands, 583 irreducible k-points): 8 s on 4 vCPUs (Intel Xeon).", "Together these used 16 vCPU-minutes."]}}